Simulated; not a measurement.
{"property": "capture of carriers at a defect's level", "host": "β-Si₃N₄", "formula": "Si3N4", "space_group": "P6_3/m", "defect": "C on a site of Si next to an interstitial H", "symbol": "C_Si–H_i", "level": "(-2/-3)", "method": "Every value is calculated by DFT, and not measured, in our plane-wave PAW DFT code. Each is under its method's name: the screened hybrid HSE06; DD-r²SCAN, which is r²SCAN with a share of 1/ε∞ = 0.248 of unscreened exact exchange; the middle-range hybrid HISS; or plain r²SCAN, whose gap is too narrow. The cell has 168 sites, on r²SCAN's lattice, with one mean-value k-point and smooth cutoffs centred on 480 eV (HSE06 and HISS) and 510 eV (DD-r²SCAN and r²SCAN). Each charge's start came from a search of many sites, shapes and spins in r²SCAN and HSE06, on an earlier build. HSE06 relaxed those starts. To find two states that a downhill path joins, one charge's structure is then given the other charge and relaxed. Each method relaxed both states at those spins, and followed each along the line through the minima, with closed shells kept unpolarised. Lower electronic states were searched for at both minima's structures, and not at the other points. The points take a looser SCF tolerance than the default, which moved a test's energy by under 0.2 meV. Where the carrier leaves its orbital on the defect, the difference of the two curves is extended as a straight line. Levels have Kumagai and Oba's correction (Phys. Rev. B 89, 195205), and count from that method's own band edges. The ions beyond the cell are added, as a second vibration that a point charge displaces, to the relaxation energies, Huang–Rhys factors, light, barriers and cross-sections. Cross-sections follow Alkauskas, Yan and Van de Walle (Phys. Rev. B 90, 075202), on each method's anharmonic curves. All take HSE06's electron–phonon coupling with the bands within 26 meV of the edge, uncorrected for the cell's charge, and a point charge's Sommerfeld factor at HSE06's harmonic mean mass. That analysis is by our own code. There is no spin–orbit coupling, dispersion term, vibrational entropy or narrowing of the gap by vibrations.", "lab_check": {"result": "This kind missed most of the marks that were set before it was compared with measurements. Only its levels passed. The figures are HSE06's, mostly for Si, Ge and GaN, and no gate oxide or silicon nitride was checked.", "levels": "Passed in HSE06 and DD-r²SCAN, and missed in the other two. 55 of 57 were found, and missed by 0.13 eV on average (10% of the gap), and by up to 0.67. DD-r²SCAN's missed by 0.13, HISS's by 0.18 and r²SCAN's by 0.28. Differences within a host missed by 0.14 eV, which is 90% of their mean size, though those over 0.2 eV had the right sign in 93% of pairs. The only three in oxides (Ga₂O₃ and ZnO) were all about 0.4 eV too shallow (34 to 71% of their depth). HSE06's gaps of GaN and AlN are 8% too narrow, and the other hybrids' 5 to 16% too wide. Oxides' gaps may be further off.", "relaxation_energies": "Missed. 20 were too large by 0.17 eV on average (53% of the measured mean), as an offset and not a factor, and the other hybrids' were larger still. In GaN about 0.07 eV of that comes from how the measured ones are defined. Changes within a host were good to 28%, and those over 0.1 eV had the right sign in 96% of pairs. Ten phonon energies were 37% too low, largely as they leave out the ions beyond the cell.", "light": "Missed. All 16 energies were too low, by 0.45 eV on average (17%; DD-r²SCAN's missed by 12% and HISS's by 11%) and by up to 1.3 in ZnO, though changes over 0.2 eV within a host all had the right sign. Ten widths in GaN were within 11% on average, but their order was unreliable.", "cross_sections": "Missed badly. 30 of 44 got a value. The 16 that release under three times their relaxation energy were off by a median factor of 10, and by up to 10⁵. The other 14 were off by a median factor of about 6,000, and by up to 10¹⁰ or more, nearly all too low, as were all 7 at attractive centres.", "barriers": "Missed. The cross-sections' own had a value for only 11, which missed by 0.02 eV on average, or as much as their size. Of the 16 classical barriers on the curves, 8 were under 0.1 eV, and the rest were 0.12 to 2.3 eV. So a high barrier or a small cross-section here doesn't show that the real capture is slow."}, "known_error": "A random sample, of 69 levels of 25 defects, was repeated in HSE06 in a cell about twice as large, at one k-point. In gaps over 2 eV the levels moved by 0.3% of the gap on average, the relaxation energies by 1.5% of their mean and the barriers by 5% of theirs. In narrower gaps those were 1.3%, 7% and 27%, the last mostly in a few cases. Cross-sections typically moved under twofold, but at worst by over 10⁵ (in Ge). By the later, fuller set of those repeats, about one in nine distances between the minima, and one in seven Huang–Rhys factors, moved by 10% or more. Searching 26 crossings in all coordinates changed their barriers by about 20% of their mean, and lowered 5 by over 0.1 eV. In a small cell, VASP's HSE06 repeated 172 sums of the two relaxation energies to 0.3% of their mean in the wider gaps, and to 0.5% in the narrower. In one more it ended in another electronic state, and was 55% higher. A barrier that rests on an extended curve is rough. Searching 61 defects again, with three times the random moves, found a lower state at 7 of their 183 stable charges (4%).", "definitions": "Q is the mass-weighted distance along the straight line from the higher charge's minimum (x = 0) to the lower's (x = 1). A charge's relaxation energy is its energy at the other's structure above its own minimum. Its phonon energy is from the cell's curvature along Q about that minimum, and its Huang–Rhys factor counts the phonons in its relaxation. A barrier on the curves is the least classical energy at which the two states meet, with the carrier at its band's edge. Tunnelling or a crossing off the line can make a real activation energy far lower, and a repulsive centre's field adds to it. Marcus's is (released − λ)²/4λ, for the mean relaxation energy λ, where the two are within twofold. A capture is inverted if it releases more than the final charge's relaxation energy. Light's energies are vertical ones, between the level and that band's edge. They're given where they lie in the gap and both charges keep the carrier on the defect, and don't show that it glows. A width is at half height, for a Gaussian. It takes one vibration along the line for all those in the cell, and so is narrower than they would give wherever soft and stiff ones both take part. A cross-section is for direct capture by many phonons alone, into one final structure, and is the coefficient over √(3kT/m), with the density-of-states mass. It leaves out capture through excited or hydrogen-like states, other vibrations, Auger capture and light, so a real one can be far larger. The carrier is taken to be in its band, though many oxides trap holes by themselves. A host's atom between the sites, with an empty site beside it, has sometimes just swung aside by about 1 Å, with its bonds whole. A small v is a vacancy.", "notes_with_values_in_HSE06_unless_they_name_another_method": ["Some of these results are doubtful; see the notes after them."], "band_gap_eV": {"HSE06": 5.77, "DD-r²SCAN": 6.95, "HISS": 6.62, "r²SCAN": 4.99}, "level_above_valence_band_eV": {"HSE06": 4.33, "DD-r²SCAN": 5.02, "HISS": 4.98, "r²SCAN": 3.73}, "distance_between_the_minima_u½Å": {"HSE06": 2.19, "DD-r²SCAN": 2.21, "HISS": 2.23, "r²SCAN": 2.2}, "longest_move_of_an_atom_Å": {"HSE06": 0.32, "DD-r²SCAN": 0.32, "HISS": 0.33, "r²SCAN": 0.32}, "part_of_each_relaxation_energy_from_ions_beyond_the_cell_eV": 0.21, "states": [{"charge": -2, "net_spin_μB": 1, "structure_in_HSE06": "One C lies between the sites, with 1 H at 1.07 Å and 2 N at 1.42 to 1.43 Å. One H lies between the sites, with 1 C at 1.07 Å and 4 N at 2.12 to 2.48 Å. A 4-fold site of Si is empty, 1.47 Å from the C and 2.16 Å from the H. Those two atoms are 1.07 Å apart.", "relaxation_energy_eV": {"HSE06": 1.83, "DD-r²SCAN": 2.0, "HISS": 2.06, "r²SCAN": 1.73}, "phonon_energy_meV": {"HSE06": 50, "DD-r²SCAN": 52, "HISS": 53, "r²SCAN": 49}, "Huang_Rhys_factor": {"HSE06": 34.0, "DD-r²SCAN": 36.0, "HISS": 37.0, "r²SCAN": 32.0}}, {"charge": -3, "net_spin_μB": 0, "structure_in_HSE06": "One C lies between the sites, with 1 H at 1.08 Å, 2 N at 1.50 to 1.53 Å and 1 Si at 1.87 Å. One H lies between the sites, with 1 C at 1.08 Å and 3 N at 2.12 to 2.38 Å. A 4-fold site of Si is empty, 1.68 Å from the C and 2.25 Å from the H. Those two atoms are 1.08 Å apart.", "relaxation_energy_eV": {"HSE06": 1.85, "DD-r²SCAN": 1.96, "HISS": 1.99, "r²SCAN": 1.81}, "phonon_energy_meV": {"HSE06": 77, "DD-r²SCAN": 78, "HISS": 79, "r²SCAN": 76}, "Huang_Rhys_factor": {"HSE06": 23.0, "DD-r²SCAN": 24.0, "HISS": 24.0, "r²SCAN": 23.0}}], "electron_capture": {"reaction": "C_Si–H_i(-2) + e⁻ → C_Si–H_i(-3)", "centre": "repulsive", "energy_released_eV": {"HSE06": 1.43, "DD-r²SCAN": 1.94, "HISS": 1.65, "r²SCAN": 1.25}, "barrier_on_the_curves_eV": {"HSE06": 0.04, "DD-r²SCAN": 0.0, "HISS": 0.02, "r²SCAN": 0.07}, "Marcus's_barrier_eV": {"HSE06": 0.02, "DD-r²SCAN": 0.0, "HISS": 0.02, "r²SCAN": 0.04}, "absorbed_light_that_frees_the_carrier_eV": {"HSE06": 3.27, "DD-r²SCAN": 3.93, "HISS": 3.71, "r²SCAN": 2.98}, "doubts_on_the_cross_section": "A point charge overstates the repulsion of so heavy or weakly screened a carrier.", "direct_multiphonon_cross_section_at_300_K_cm²": {"HSE06": 6.9e-20, "DD-r²SCAN": 2.2e-19, "HISS": 1.1e-19, "r²SCAN": 2.6e-20}, "its_range_among_the_hybrids_in_decades": 0.5, "in_HSE06": {"coupling_eV_per_u½Å": 0.051, "coupling_taken_at": "C_Si–H_i(-3)", "Sommerfeld_factor_at_300_K": 1.1e-05, "coefficient_at_300_K_cm³_per_s": 9.6e-13, "cross_section_cm²": {"150 K": 2.1e-21, "450 K": 3.6e-19}, "its_activation_energy_near_300_K_eV": 0.11}}, "hole_capture": {"reaction": "C_Si–H_i(-3) + h⁺ → C_Si–H_i(-2)", "centre": "attractive", "energy_released_eV": {"HSE06": 4.33, "DD-r²SCAN": 5.02, "HISS": 4.98, "r²SCAN": 3.73}, "barrier_rests_on_an_extended_curve_in": "HSE06, DD-r²SCAN, HISS and r²SCAN", "barrier_on_the_curves_eV": {"r²SCAN": "1.0 to over 2.5, by where the extension begins"}, "Marcus's_barrier_eV": {"HSE06": 0.85, "DD-r²SCAN": 1.17, "HISS": 1.08, "r²SCAN": 0.55}, "emitted_light_eV": {"HSE06": 2.5, "DD-r²SCAN": 3.02, "HISS": 2.92, "r²SCAN": 2.01}, "its_width_at_0_K_eV": {"HSE06": 0.74, "DD-r²SCAN": 0.8, "HISS": 0.83}, "doubts_on_the_cross_section": "With the coupling at C_Si–H_i(-3) instead, HSE06 gives 3.4e-22 cm². An attractive centre often captures much faster through its hydrogen-like states.", "direct_multiphonon_cross_section_at_300_K_cm²": {"HSE06": 6.2e-21, "DD-r²SCAN": 6e-23, "HISS": 5.8e-22}, "its_range_among_the_hybrids_in_decades": 2.0, "in_HSE06": {"coupling_eV_per_u½Å": 0.044, "coupling_taken_at": "C_Si–H_i(-2)", "Sommerfeld_factor_at_300_K": 62.0, "coefficient_at_300_K_cm³_per_s": 7.2e-14, "cross_section_cm²": {"150 K": 7.2e-21, "450 K": 1.2e-20}, "its_activation_energy_near_300_K_eV": 0.02}}, "agreement_between_methods": {"the_level_lies": {"in the gap's upper half": "HSE06, DD-r²SCAN, HISS and r²SCAN"}, "the_lower_barrier_on_the_curves_is": {"the electron's": "HSE06, DD-r²SCAN and HISS"}, "the_electron's_capture_is": {"not inverted": "HSE06, DD-r²SCAN, HISS and r²SCAN"}, "the_hole's_capture_is": {"inverted": "HSE06, DD-r²SCAN, HISS and r²SCAN"}, "range_of_λ_among_the_hybrids_as_percent_of_its_mean": 9}, "atoms_in_HSE06": {"orbital_that_takes_the_carrier": "By Löwdin's projections at x = 0.5 and one k-point, which can make like atoms differ, it has 53% on C1 (mostly p), 9% on N1 (mostly p), 9% on N2 (mostly p) and 7% on Si1 (mostly p), and 2% on the half of the atoms that is furthest from the defect.", "bonds_and_near_distances_that_change_most_Å_from_-2_to_-3": ["Si1–C1 2.371 → 1.875", "Si1–N7 1.720 → 1.855", "N2–C1 1.425 → 1.528", "N1–C1 1.424 → 1.496", "N2–Si2 1.752 → 1.682", "N6–Si1 1.732 → 1.772"], "columns": "atom | place at x = 0, in Å from the defect's middle | move to x = 1, in Å | moments at x = 0 and 1, in μB | Bader charges likewise", "nearest_atoms": ["C1 | 0.23 -0.17 0.36 | 0.19 -0.07 0.24 | 0.50 0.00 | 0.69 0.02", "H1 | -0.13 -1.00 -0.20 | 0.16 -0.07 0.24 | 0.03 0.00 | 0.05 -0.01", "N1 | -0.70 0.41 1.27 | 0.00 0.05 0.03 | 0.11 0.00 | -1.93 -1.96", "N2 | 1.47 0.40 -0.05 | 0.02 0.11 -0.13 | 0.09 0.00 | -1.96 -1.93", "N3 | 0.13 3.00 -0.13 | -0.01 0.03 -0.01 | 0.00 0.00 | -2.30 -2.30", "N5 | -2.35 -1.32 -0.19 | 0.02 0.00 0.01 | 0.00 0.00 | -2.39 -2.39", "Si1 | 2.38 -0.01 1.34 | -0.23 -0.06 -0.04 | 0.05 0.00 | 3.18 3.16", "Si2 | 2.25 0.03 -1.57 | 0.00 0.01 -0.03 | 0.03 0.00 | 3.17 3.17", "N6 | 1.56 0.48 2.78 | 0.00 0.08 0.07 | 0.01 0.00 | -2.40 -2.39", "N7 | 3.96 0.69 1.32 | -0.10 -0.03 0.01 | 0.01 0.00 | -2.40 -2.37"]}, "curves_in_HSE06": {"columns": "x | Q in u½Å | the cell's energy in eV above its own minimum, of C_Si–H_i(-2) | of C_Si–H_i(-3). Brackets mark a point that the curve leaves out, as one charge's electrons are changing their state there or before it, and a dash one that wasn't obtained.", "points": ["-1.21 | -2.65 | 2.617 | (5.375)", "-0.92 | -2.01 | 1.425 | 4.090", "-0.63 | -1.38 | 0.628 | 3.126", "-0.31 | -0.69 | 0.145 | 2.321", "0.00 | 0.00 | 0.000 | 1.639", "0.25 | 0.55 | 0.088 | 1.105", "0.50 | 1.09 | 0.364 | 0.590", "0.75 | 1.64 | 0.865 | 0.176", "1.00 | 2.19 | 1.628 | 0.000", "1.23 | 2.70 | (2.464) | 0.211", "1.38 | 3.03 | – | 0.631", "1.55 | 3.39 | – | 1.437", "1.71 | 3.74 | – | 2.644"]}, "host_crystal": {"primitive_cell_Å": ["0.0000 0.0000 -2.9061", "3.8027 -6.5865 0.0000", "-7.6055 0.0000 0.0000"], "supercell_matrix": [[0, 2, 1], [0, 1, -1], [-4, -1, 0]], "nearest_image_Å": 13.2, "means_over_directions_in_r²SCAN": {"optical_permittivity": 4.02, "static_permittivity": 7.75, "mean_longitudinal_optical_phonon_meV": 130}, "masses_of_one_band_and_valley_in_HSE06": {"electron": {"density_of_states": 0.71, "harmonic_mean": 0.47}, "hole": {"density_of_states": 1.0, "harmonic_mean": 0.96}}}, "notes_on_the_results": {"notes_with_values_in_HSE06_unless_they_name_another_method": ["In C_Si–H_i(-2), C has left its site.", "C_Si–H_i(-2) is never the lowest charge (a negative U), by at least 0.37 eV: -1 and -3 are equal at 4.52 eV from the valence band's edge.", "This C_Si–H_i(-3) lies 0.19 eV above the lowest that was found at that charge, and so is metastable. The level between the two charges' lowest states is at 4.15 eV from the valence band's edge.", "In C_Si–H_i(-3), C has left its site.", "In r²SCAN the range of the hole's barrier includes an extension from a point at which two orbitals seem to mix, which tends to be too high.", "In r²SCAN the carrier changes its orbital on the defect between the minima. The curves keep to one orbital, so barriers beyond that change are less sure."]}, "run_times": ["HSE06 relaxation and search for lower electronic states in our DFT code, 4 runs (169 atoms): 18 to 31 s each on one H200.", "HSE06 in our DFT code: both charges' relaxations, the points of both curves, and the searches for lower electronic states (169 atoms): 117 s on one H200.", "HSE06 relaxation of the perfect supercell, and band edges in the primitive cell, in our DFT code (168 atoms): 27 s on one H200.", "HSE06 electron–phonon couplings with the band edges in our DFT code (169 atoms): 96 s on one H200.", "DD-r²SCAN in our DFT code: both charges' relaxations, the points of both curves, and the searches for lower electronic states (169 atoms): 183 s on one H200.", "DD-r²SCAN relaxation of the perfect supercell, and band edges in the primitive cell, in our DFT code (168 atoms): 17 s on one H200.", "HISS in our DFT code: both charges' relaxations, the points of both curves, and the searches for lower electronic states (169 atoms): 198 s on one H200.", "HISS relaxation of the perfect supercell, and band edges in the primitive cell, in our DFT code (168 atoms): 37 s on one H200.", "r²SCAN in our DFT code: both charges' relaxations, the points of both curves, and the searches for lower electronic states (169 atoms): 456 s on 32 vCPUs (AMD EPYC).", "r²SCAN relaxation of the perfect supercell, and band edges in the primitive cell, in our DFT code (168 atoms): 12 s on 32 vCPUs (AMD EPYC)."]}